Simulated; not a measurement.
{"formula": "ScVF7", "space_group": "Cmcm", "property": "band gap", "method": {"name": "HSE06, without phonons or spin–orbit coupling", "program": "dft", "known_error": "In our tests on 44 magnetic insulators of 3d metals, HSE06 missed the measured gap, mostly an edge of absorption, by 0.7 eV on average, and was usually too wide."}, "notes": ["Whether the gap is direct is judged in the zone of the magnetic cell, which is twice as large as the crystal's primitive cell and folds its bands.", "Excitations within a partly filled d shell can absorb light far below this gap.", "The remaining notes are on the crystal's structure and ground state.", "r²SCAN+U can choose the wrong magnetic order, or give one to a crystal that really has none.", "A U can give moments to a compound with one d electron that really has none, as it does the metal SrVO₃, and VO₂, whose ions really pair."], "values": {"band_gap_eV": 3.66, "gap_type": "direct", "least_direct_gap_eV": 3.66, "sizes_of_the_largest_moments_within_atomic_spheres_μB": {"V": 0.75}}, "structure": {"cell": {"a": 5.653, "b": 15.289, "c": 5.296}, "sites": [["Sc", "4c", 0, 0.1009, 0.25], ["V", "4c", 0, 0.3652, 0.25], ["F", "4a", 0, 0, 0], ["F", "4c", 0, 0.2466, 0.25], ["F", "4c", 0, 0.4788, 0.25], ["F", "16h", 0.2359, 0.3624, 0.5007]], "relaxed_in": "r²SCAN+U (U = 1 eV on V)", "starting_structure": "a guess, made by putting other elements into another crystal's structure, and relaxing or resizing it with learned potentials"}, "ground_state": {"method": "r²SCAN+U", "program": "dft", "energy_above_hull_meV_per_atom": 0, "band_gap_eV": 1.71, "magnetic_order": "antiferromagnetic"}, "notes_on_the_results": {"notes": ["The remaining notes are on the crystal's structure and ground state.", "The crystal's relaxation began in space group P2_1/m with 18 atoms in the primitive cell, and ended within 0.03 Å of the higher symmetry of space group Cmcm."]}, "run_times": {"this_property": ["HSE06 single point with band energies (36 atoms, 18 k-points, bands at 11 k-points, spin-polarised): 2.6 min on 16 vCPUs (AMD EPYC)."]}}